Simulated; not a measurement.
{"formula": "FePt2Be", "space_group": "P4/mmm", "property": "magnetic ground state among collinear orders", "method": {"name": "r²SCAN", "program": "dft", "known_error": "On metals of V to Ni other than oxides and halides in our tests, it told rightly whether a magnet has a net moment or is an antiferromagnet in 82 of 96, made strong magnets' net moments 14% too large on average, and gave moments to 13 of 22 that have no magnetic order. Its competing phases and elements may have used any of our builds. Put on one zero, their energies agreed within 0.13 meV per atom in nine of ten, but about one magnetic run in fifty ended in another state."}, "notes": ["The moments are spins alone, and a site's is that within a sphere whose radius is about 0.4 of its atom's shortest bond.", "The values with spin–orbit coupling rest on a further run, with no atom moved and the spins started along c. All the others leave it out.", "Moments that are too large can reverse the polarisation's sign, as they do in iron.", "In our tests r²SCAN made most magnetic metals' net moments too large, a few by over half. A weak moment can be several times too large, and even a large one may not be real."], "caution": "Some of these results are doubtful; see the notes after them.", "structure": {"cell": {"a": 2.749, "c": 6.684}, "sites": [["Fe", "1a", 0, 0, 0], ["Pt", "2h", 0.5, 0.5, 0.2806], ["Be", "1b", 0, 0, 0.5]], "relaxed_in": "r²SCAN", "starting_structure": "a calculated one, made by putting other elements into a structure from the Materials Project or the Crystallography Open Database and relaxing it with the learned potential PET-OMat"}, "values": {"magnetic_order": "ferromagnetic", "kind_of_order_is_decided_in_this_method": true, "net_moment_μB_per_formula_unit": 3.61, "magnetisation_T": 0.83, "site_moments_μB": {"Fe": 3.33, "Pt": 0.23}, "spin_polarisation_at_fermi_level_percent": -32, "with_spin_orbit": {"sizes_of_spin_moments_μB": {"Fe": 3.32, "Pt": 0.22}, "net_spin_moment_μB_per_formula_unit": 3.6}, "without_it_on_the_same_k_points": {"sizes_of_spin_moments_μB": {"Fe": 3.33, "Pt": 0.23}, "net_spin_moment_μB_per_formula_unit": 3.62}, "list_of_orders": [{"order": "parallel spins", "energy_meV_per_magnetic_atom": 0}, {"order": "spins opposed in none of the Fe–Fe pairs at 2.75 Å, none at 3.89 Å and half at 6.68 Å", "energy_meV_per_magnetic_atom": 11.3}, {"order": "spins opposed in none of the Fe–Fe pairs at 2.75 Å, none at 3.89 Å and all at 6.68 Å", "energy_meV_per_magnetic_atom": 20}, {"order": "spins opposed in 1/4 of the Fe–Fe pairs at 2.75 Å, half at 3.89 Å and none at 6.68 Å", "energy_meV_per_magnetic_atom": 130}, {"order": "spins opposed in all of the Fe–Fe pairs at 2.75 Å, none at 3.89 Å and all at 6.68 Å", "energy_meV_per_magnetic_atom": 221}]}, "ground_state": {"method": "r²SCAN", "program": "dft", "energy_above_hull_meV_per_atom": 0}, "notes_on_the_results": {"notes": ["By their coarse meshes of k-points, the list's energies can be several meV off.", "The polarisation is averaged over about 0.1 eV, and is negative since it favours the minority spin.", "This is the lowest state found from ten collinear starts. The list's distances and energies, per Fe, are from rougher runs with fewer k-points, on the structure relaxed from parallel spins. With the two compared states relaxed and with the full k-points, the best other state of short period (spins opposed in none of the pairs at 2.75 Å, none at 3.89 Å and all at 6.68 Å) lies 20 meV per Fe higher. An order that turns over less often, as with two layers up and two down, or unevenly, as with one spin in four, lies closer to parallel spins, at +16.1 meV per Fe with the full k-points, but isn't counted as the best other state. The list leaves out further states, from +153 up."]}}